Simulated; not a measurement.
{"formula": "BaCuGe3", "space_group": "I4mm", "property": "relaxed structure and formation energy", "method": {"name": "r²SCAN", "program": "dft", "known_error": "On alloys and other crystals with few anions or none in our tests, it missed measured formation enthalpies by 0.05 eV per atom and volumes by 1.5% on average. Its competing phases and elements may have used any of our builds. Put on one zero, their energies agreed within 0.13 meV per atom in nine of ten, but about one magnetic run in fifty ended in another state."}, "notes": ["A learned potential took the relaxation's first steps, and DFT finished it. No distortion of lower symmetry was looked for, except any that an order of spins or orbitals brings, so the crystal may be unstable against one.", "The hull is built from a list of measured and predicted phases of these elements, in the same method. Most of those were relaxed by a learned potential and then loosely by DFT, which in a few left the potential's cell as it was.", "In our tests the cohesive energies of 22 transition metals missed by 0.4 eV per atom on average, and a compound carries its elements' errors in proportion.", "The states at the Fermi level are averaged over about 0.1 eV.", "A label such as Ge1 counts that element's sites, in the structure's order.", "The formation energy is relative to bcc Ba, fcc Cu and diamond Ge.", "Our list of phases has no other structure of this formula, so none was compared."], "values": {"formation_energy_eV_per_atom": -0.365, "energy_above_hull_meV_per_atom": 35, "cohesive_energy_eV_per_atom": 3.88, "band_gap_eV": 0.0, "states_at_fermi_level_per_eV_per_atom": 0.19, "unenhanced_sommerfeld_coefficient_mJ_per_K2_per_mol_of_atoms": 0.44, "density_g_per_cm3": 6.56, "volume_Å3_per_atom": 21.2, "magnetic_order": "none", "dimensions_of_bonding": 3, "is_polar": true, "nearest_neighbours_Å": {"Cu–Ge": 2.52, "Ba–Ge": 3.41}, "neighbours": {"Ba": "12 Ge (4 at 3.41 and 8 at 3.42 Å) and 5 Cu (4 at 3.54 and 1 at 3.64 Å) [1 more Ge at 4.00 Å]", "Cu": "5 Ge (4 at 2.52 and 1 at 2.58 Å) and 5 Ba (4 at 3.54 and 1 at 3.64 Å)", "Ge1": "1 Cu at 2.58 Å, 4 Ge at 2.70 Å and 4 Ba at 3.41 Å [1 more Ba at 4.00 Å]", "Ge2": "2 Cu at 2.52 Å, 2 Ge at 2.70 Å and 4 Ba at 3.42 Å [4 more Ge at 3.22 Å]"}, "lowest_mixture_of_other_formulas": [{"formula": "BaGe2", "space_group": "Pnma", "share_of_atoms": 0.382, "formation_energy_eV_per_atom": -0.631, "structure_is_from": "the Materials Project"}, {"formula": "Ba4Cu3Ge20", "space_group": "Pm-3n", "share_of_atoms": 0.371, "formation_energy_eV_per_atom": -0.321, "structure_is_from": "the Materials Project"}, {"formula": "BaCu9Ge4", "space_group": "I4/mcm", "share_of_atoms": 0.247, "formation_energy_eV_per_atom": -0.159, "structure_is_from": "the Materials Project"}], "energy_above_that_mixture_meV_per_atom": 35}, "structure": {"cell": {"a": 4.553, "c": 10.225}, "sites": [["Ba", "2a", 0, 0, 0], ["Cu", "2a", 0, 0, 0.3562], ["Ge", "2a", 0, 0, 0.6087], ["Ge", "4b", 0, 0.5, 0.25]], "relaxed_in": "r²SCAN", "before_relaxation": {"source": "a calculated one from the Alexandria database", "space_group": "I4mm", "cell": {"a": 4.605, "c": 10.294}, "sites": [["Ba", "2a", 0, 0, 0], ["Cu", "2a", 0, 0, 0.3569], ["Ge", "2a", 0, 0, 0.6069], ["Ge", "4b", 0, 0.5, 0.2497]]}}, "notes_on_the_results": {"notes": ["The relaxed crystal is itself among the listed phases, one from Alexandria.", "No moments survive from a start with parallel spins."]}, "run_times": {"relaxation_and_ground_state": ["The learned potential PET-MAD, first guess at the structure, which DFT may not use (5 atoms): 15 s on 4 vCPUs (AMD EPYC).", "r²SCAN single point, 4 runs (5 atoms): from 6 s (288 k-points, light settings) to 16 s (288 k-points, spin-polarised, light settings) on 4 vCPUs, summing to 46 s.", "r²SCAN relaxation (5 atoms, 400 k-points, 6 steps): 29 s on 4 vCPUs (Intel Xeon).", "r²SCAN single point with band energies (5 atoms, 400 k-points, bands at 199 k-points): 22 s on 4 vCPUs (AMD EPYC).", "Together these used 7.5 vCPU-minutes."]}}